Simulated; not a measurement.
{"formula": "Y2Pd15Ag2", "space_group": "R-3m", "property": "relaxed structure and formation energy", "method": {"name": "r²SCAN", "program": "dft", "known_error": "On alloys and other crystals with few anions or none in our tests, it missed measured formation enthalpies by 0.05 eV per atom and volumes by 1.5% on average. Its competing phases and elements may have used any of our builds. Put on one zero, their energies agreed within 0.13 meV per atom in nine of ten, but about one magnetic run in fifty ended in another state."}, "notes": ["A learned potential took the relaxation's first steps, and DFT finished it. No distortion of lower symmetry was looked for, except any that an order of spins or orbitals brings, so the crystal may be unstable against one.", "The hull is built from a list of measured and predicted phases of these elements, in the same method. Most of those were relaxed by a learned potential and then loosely by DFT, which in a few left the potential's cell as it was.", "In our tests the cohesive energies of 22 transition metals missed by 0.4 eV per atom on average, and a compound carries its elements' errors in proportion.", "The states at the Fermi level are averaged over about 0.1 eV.", "A label such as Pd1 counts that element's sites, in the structure's order.", "The formation energy is relative to hcp Y (ferromagnetic in r²SCAN, unlike the real metal; the moments lower that metal by about 40 meV per Y atom), fcc Pd (ferromagnetic in r²SCAN, unlike the real metal; the moments lower that metal by about 10 meV per Pd atom) and fcc Ag.", "Our list of phases has no other structure of this formula, so none was compared."], "values": {"formation_energy_eV_per_atom": -0.326, "energy_above_hull_meV_per_atom": 67, "cohesive_energy_eV_per_atom": 4.3, "band_gap_eV": 0.0, "states_at_fermi_level_per_eV_per_atom": 0.95, "unenhanced_sommerfeld_coefficient_mJ_per_K2_per_mol_of_atoms": 2.25, "density_g_per_cm3": 10.28, "volume_Å3_per_atom": 16.92, "magnetic_order": "none", "dimensions_of_bonding": 3, "is_polar": false, "nearest_neighbours_Å": {"Pd–Pd": 2.58, "Ag–Ag": 2.67, "Y–Pd": 3.1}, "neighbours": {"Y": "18 Pd at 3.10 to 3.56 Å and 1 Ag at 3.35 Å", "Pd1": "8 Pd (4 at 2.64 and 4 at 2.69 Å), 2 Ag at 2.77 Å and 2 Y at 3.56 Å [icosahedron]", "Pd2": "9 Pd (8 at 2.69 to 2.87 and 1 at 3.31 Å), 2 Y at 3.10 Å and 2 Ag at 3.17 Å", "Pd3": "8 Pd at 2.58 to 2.78 Å, 1 Ag at 2.85 Å and 3 Y (1 at 3.26, 1 at 3.39 and 1 at 3.53 Å) [icosahedron]", "Ag": "1 Ag at 2.67 Å, 12 Pd (3 at 2.77, 3 at 2.85 and 6 at 3.17 Å) and 1 Y at 3.35 Å"}, "lowest_mixture_of_other_formulas": [{"formula": "YPd7", "space_group": "Fm-3m", "share_of_atoms": 0.737, "formation_energy_eV_per_atom": -0.448, "structure_is_by_analogy": true}, {"formula": "PdAg", "space_group": "R-3m", "share_of_atoms": 0.21, "formation_energy_eV_per_atom": -0.076, "structure_is_from": "the Materials Project"}, {"formula": "YPd3", "space_group": "Pm-3m", "share_of_atoms": 0.053, "formation_energy_eV_per_atom": -0.883, "structure_is_from": "the Materials Project"}], "energy_above_that_mixture_meV_per_atom": 67}, "structure": {"cell": {"a": 9.052, "c": 13.593}, "sites": [["Y", "6c", 0, 0, 0.3448], ["Pd", "9d", 0.5, 0, 0.5], ["Pd", "18f", 0.3174, 0, 0], ["Pd", "18h", 0.1639, 0.8361, 0.4924], ["Ag", "6c", 0, 0, 0.0982]], "relaxed_in": "r²SCAN", "before_relaxation": {"source": "a guess, made by putting other elements into a known structure and scaling its cell", "space_group": "R-3m", "cell": {"a": 9.163, "c": 13.655}, "sites": [["Y", "6c", 0, 0, 0.3413], ["Pd", "9d", 0.5, 0, 0.5], ["Pd", "18f", 0.3082, 0, 0], ["Pd", "18h", 0.1646, 0.8354, 0.4891], ["Ag", "6c", 0, 0, 0.0982]]}}, "notes_on_the_results": {"notes": ["No lower state came from starting with parallel or opposed spins."]}, "run_times": {"relaxation_and_ground_state": ["The learned potential PET-MAD, first guess at the structure, which DFT may not use (19 atoms): 13 s on 4 vCPUs (Intel Xeon).", "r²SCAN single point, 2 runs (19 atoms): 14 s (108 k-points, light settings) and 44 s (32 k-points, spin-polarised) on 4 vCPUs (Intel Xeon).", "r²SCAN single point, 16 runs (19 atoms): from 11 s to 76 s (both of those: 108 k-points, spin-polarised, light settings) on 16 vCPUs, summing to 5.7 min.", "r²SCAN relaxation, 2 runs (19 atoms, 5 steps): 18 s (112 k-points) and 25 s (7×7×7 k-mesh) on 16 vCPUs (Intel Xeon).", "r²SCAN single point with band energies (19 atoms, 175 k-points, bands at 95 k-points): 24 s on 16 vCPUs (Intel Xeon).", "Together these used 1.9 vCPU-hours."]}}